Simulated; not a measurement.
{"formula": "YIrPtSi2", "space_group": "P4/nmm", "property": "Mössbauer parameters", "of": {"nucleus": "193Ir"}, "method": {"name": "r²SCAN", "program": "dft", "known_error": "These runs use's own PAW data, which differ from the ground state's."}, "notes": ["Spin–orbit coupling is left out, which can move the gradients at and beside Ir and Pt. In our tests it moved some heavy elements' by next to nothing, and Bi's in Bi₂Se₃ by over half."], "values": {"sites": {"Ir": {"isomer_shift_mm_per_s": -0.09, "quadrupole_splitting_mm_per_s": 0.36, "Vzz_1e21_V_per_m2": 2.31, "asymmetry": 0, "Vzz_axis": "along c"}}}, "structure": {"origin_choice": 2, "cell": {"a": 4.112, "c": 9.918}, "sites": [["Y", "2c", 0.25, 0.25, 0.2517], ["Ir", "2a", 0.75, 0.25, 0], ["Pt", "2c", 0.25, 0.25, 0.6294], ["Si", "2b", 0.75, 0.25, 0.5], ["Si", "2c", 0.25, 0.25, 0.8722]], "relaxed_in": "r²SCAN", "starting_structure": "a calculated one from the Open Quantum Materials Database"}, "ground_state": {"method": "r²SCAN", "program": "dft", "energy_above_hull_meV_per_atom": 0, "magnetic_order": "none"}, "notes_on_the_results": {"notes": ["The parameters are for atoms at rest. Velocities are for the γ ray of 73 keV. The splitting has the sign of eQVzz, for the ground level's tabulated quadrupole moment Q of +751 mb (Stone, IAEA, INDC(NDS)-0833, 2021).", "By Löwdin's projections in the DFT code, Ir's d orbitals hold 8.10 electrons, and dxy + dx²−y² − (dxz + dyz)/2 − dz² is −0.20, with z along the axis of Vzz. These counts move charge from anions to cations, so they compare only between sites with like neighbours, and to about 0.03 electron. A positive imbalance makes Vzz more positive, but uneven p orbitals, which aren't counted, often outweigh it.", "The isomer shift is against Ir metal, from the density at the nucleus by a straight line that is fitted to the measured shifts of 7 sites. So few sites make the known error itself unsure, and five of them are complex ions, which we calculated in salts of our own choice."]}, "run_times": {"this_property": ["r²SCAN single point with electric field gradients (10 atoms, 2,352 k-points): 1.9 min on 4 vCPUs (Intel Xeon).", "r²SCAN single point with electric field gradients on a coarser k-mesh as a check (10 atoms, 1,152 k-points): 54 s on 4 vCPUs (Intel Xeon).", "r²SCAN single point (10 atoms, 576 k-points): 17 s on 4 vCPUs (AMD EPYC).", "Together these used 12 vCPU-minutes."]}}